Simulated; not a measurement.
{"property": "XPS core-level shifts at a defect", "host": "bixbyite In₂O₃", "formula": "In2O3", "space_group": "Ia-3", "defect": "F on a site of O next to Ga on a site of In", "symbol": "F_O–Ga_In(+1)", "charge": 1, "series": ["Core-level shifts of F in bixbyite In₂O₃", "Core-level shifts of Ga in bixbyite In₂O₃", "Core-level shifts of the host's atoms around a guest on a site of O next to Ga on a site of In in bixbyite In₂O₃"], "method": "Every value is calculated by DFT, and not measured, in the plane-wave PAW program VASP 6.6.1. The cell has 160 sites, on a lattice from r²SCAN in our DFT code, with one mean-value k-point, a cutoff of 410 eV, a finer grid for the density than usual and the PAW files F, Ga_d_GW, In_d and O. The start is the lowest state of this charge in an earlier search of many sites, shapes and spins, in r²SCAN and HSE06. Its relaxation is in the meta-GGA r²SCAN, as a closed shell. That state's bonds, charges and core levels are used to choose at most three atoms, within 5.5 Å of the defect. On that structure, r²SCAN, the screened hybrid HSE06 and the GGA PBEsol give each one's binding energy as the difference of two total energies (ΔSCF), without and with a whole core hole. Its electron leaves the cell, the valence electrons relax, and the atoms and the other core electrons are held. The hole has no spin, and there is no spin–orbit coupling. Such an energy holds a constant of the PAW file, so only its shift is given, from a reference in the same supercell. Our own code aligns each cell with the perfect one by its far atoms' core levels, and takes out the potential of a charged defect's images, as Kumagai and Oba's point charges (Phys. Rev. B 89, 195205) in the crystal's calculated static permittivity. Bader charges are from critic2, with the smooth valence density summed in the whole density's basins, so they can differ from all-electron ones. The warm-ups start from neutral atoms' density, which in a charged cell draws a harmless warning from VASP's mixer (BRMIX).", "definitions": "A positive shift is to a higher binding energy. It's that between two peaks of one sample, with one Fermi level, in the limit of few defects. A defect that moves the Fermi level also moves all the peaks together, which isn't counted. A charged defect's own potential is counted, with no screening by free carriers or by a nearby defect of the other sign. The initial-state part is from the Kohn–Sham core level in the ground state, and the screening part is the rest, which is negative where the electrons screen the hole better than at the reference. The final state is the one that an SCF with a closed shell reached, and there are no satellites, widths or intensities. Few atoms lie beside a dilute defect, so a shift doesn't show that its peak could be seen. A small v is a vacancy.", "lab_check": "This method missed its lab check, whose mark was a mean miss of 25%. On 36 shifts of a host's atom with one or two known bonds changed, r²SCAN's mean miss was 0.63 eV, or 56% of the measured shifts' mean size (59% in HSE06 and 52% in PBEsol). Of the 34 that were measured at 0.3 eV or more, it gave 33 the right sign and 1 almost no shift, but it gave the smaller shift of Si–H in silicon the wrong sign. All are lines of O, C, Si, Ge or As, so no metal's line was checked, and none was measured at a lone defect in a bulk crystal. They are of the same bond at a surface, at an interface or in a film, where its strain, screening and charge differ. Our shift was too large in 13 of the 14 where our defect was charged (mostly O–H), and too small in 15 of the 22 where it was neutral. On 6 shifts between two forms of a guest, mostly in heavily doped or implanted samples, r²SCAN's mean miss was 2.55 eV (89%), with every sign right. Most of that miss is from two shifts in SiO₂ between forms of opposite charge, which it made about 2.5 times too large.", "known_error": "In our tests in r²SCAN, a cell about twice as large moved 35 shifts at 16 charged defects by a mean 0.02 eV (1.5% of their mean size) and at most 0.08, and 12 shifts at 6 neutral ones by a mean 0.04 eV (6%) and at most 0.15, at a deep defect in silicon. A cutoff of 600 eV with harder PAW files for the light elements moved 20 shifts by a mean 0.01 eV (0.7%). Like atoms' core levels in the perfect cells differ by up to 0.04 eV, and mostly by under 0.01, so a shift of under 0.1 eV means little. Searching 61 defects again, with three times the random moves, found a lower state at 7 of their 183 stable charges (4%).", "lines": [{"line": "F 1s", "atom": "F1", "which": "the defect's own F", "neighbours_in_r²SCAN": "3 In at 2.18 to 2.28 Å, 1 Ga at 2.66 Å and 4 O at 2.71 to 2.80 Å", "Bader_charge_in_r²SCAN_e": -0.81, "against": "the line of F_O(+1) in the same crystal", "shift_eV": {"r²SCAN": -0.23, "HSE06": -0.23, "PBEsol": -0.2}, "agreement_between_methods": "The three methods agree on the sign. They span 0.03 eV, or 14% of their mean size.", "parts_in_r²SCAN_eV": {"initial_state": -0.3, "screening": 0.07}, "alignment_and_images_included_in_r²SCAN_eV": -0.07, "reference_sites_in_r²SCAN": [{"neighbours": "4 In at 2.23 to 2.42 Å and 5 O at 2.75 to 2.84 Å", "Bader_charge_e": -0.81}]}, {"line": "Ga 2p", "atom": "Ga2", "which": "the defect's own Ga", "neighbours_in_r²SCAN": "5 O at 1.90 to 2.09 Å", "Bader_charge_in_r²SCAN_e": 1.93, "against": "the line of Ga_In(0) in the same crystal", "shift_eV": {"r²SCAN": 0.56, "HSE06": 0.58, "PBEsol": 0.55}, "agreement_between_methods": "The three methods agree on the sign. They span 0.03 eV, or 5% of their mean size.", "parts_in_r²SCAN_eV": {"initial_state": 0.58, "screening": -0.02}, "alignment_and_images_included_in_r²SCAN_eV": 0.28, "reference_sites_in_r²SCAN": [{"neighbours": "6 O at 2.05 Å", "Bader_charge_e": 1.96}]}, {"line": "O 1s", "atom": "O5", "which": "the O whose bonds the defect changes most, or one of several such, which is on or near a site of its own, 2.0 Å from the nearest part of the defect", "neighbours_in_r²SCAN": "1 Ga at 2.00 Å and 3 In at 2.22 to 2.30 Å", "Bader_charge_in_r²SCAN_e": -1.28, "against": "the line of O in the perfect crystal", "shift_eV": {"r²SCAN": 0.57, "HSE06": 0.57, "PBEsol": 0.54}, "agreement_between_methods": "The three methods agree on the sign. They span 0.03 eV, or 5% of their mean size.", "parts_in_r²SCAN_eV": {"initial_state": 0.61, "screening": -0.04}, "alignment_and_images_included_in_r²SCAN_eV": 0.21, "reference_sites_in_r²SCAN": [{"neighbours": "4 In at 2.13 to 2.23 Å", "Bader_charge_e": -1.29}]}], "structure_in_r²SCAN": {"shape": "One F lies on a 4-fold site of O, with 3 In at 2.18 to 2.28 Å, 1 Ga at 2.66 Å and 4 O at 2.71 to 2.80 Å. One Ga lies on a 6-fold site of In, with 5 O at 1.90 to 2.09 Å. Those two atoms are 2.66 Å apart. The site of In that holds Ga is of kind 2 of 2, which has 6 O at 2.13 to 2.23 Å in the perfect crystal.", "largest_force_eV_per_Å": 0.03, "triplet_above_the_closed_shell_at_this_structure_and_k_point_eV": 2.3, "nearest_and_most_shifted_atoms": {"columns": "atom, x, y and z (Å from the defect's middle), Bader charge (e), and initial-state shift (eV; F 1s, Ga 2p, In 3d and O 1s) from its own site in the perfect crystal, or for one of the defect's own atoms from its reference", "rows": ["F1 0.849 0.708 -0.742 -0.81 -0.30", "Ga2 -0.849 -0.708 0.742 +1.93 +0.58", "O3 -1.671 -1.692 2.145 -1.30 +0.40", "O4 0.193 0.431 1.969 -1.29 +0.52", "O5 0.532 -1.925 -0.043 -1.28 +0.61", "O6 -1.896 0.809 -0.046 -1.29 +0.57", "O7 -2.119 -1.799 -0.513 -1.29 +0.34", "In8 1.845 -1.033 -1.592 +1.96 +0.58", "In9 -0.811 1.969 -1.549 +1.96 +0.59", "In10 1.473 1.971 1.047 +1.95 +0.50", "O11 0.220 3.291 -0.196 -1.28 +0.49", "O12 2.914 0.542 -2.518 -1.28 +0.33", "O13 2.988 2.872 -0.129 -1.29 +0.33", "O14 0.586 2.868 -2.958 -1.29 +0.28", "In15 -2.934 -3.176 0.987 +1.94 +0.25", "O16 0.246 -1.730 -2.877 -1.28 +0.43", "In17 -0.739 -3.127 -1.531 +1.94 +0.45"]}, "references": {"F_O(+1)": "One F lies on a 4-fold site of O, with 4 In at 2.23 to 2.42 Å and 5 O at 2.75 to 2.84 Å.", "Ga_In(0)": "One Ga lies on a 6-fold site of In, with 6 O at 2.05 Å. The site of In that holds Ga is of kind 1 of 2, which has 6 O at 2.18 Å in the perfect crystal."}, "primitive_cell_Å": ["5.0785 5.0785 5.0785", "5.0785 -5.0785 -5.0785", "-5.0785 5.0785 -5.0785"], "supercell_matrix": [[-1, 1, 0], [-1, -1, -2], [-1, -2, -1]], "nearest_image_Å": 14.4}, "run_times": ["r²SCAN relaxation in VASP, with core levels and a triplet's single point, 3 runs (160 atoms): 1,170 to 1,469 s each on 16 vCPUs (AMD EPYC).", "r²SCAN relaxation of the perfect cell in VASP, with core levels (160 atoms): 517 s on 16 vCPUs (AMD EPYC).", "r²SCAN single point in VASP, and its Bader charges in critic2, 4 runs (160 atoms): 512 to 1,088 s each on 16 vCPUs (AMD EPYC, Intel Xeon).", "r²SCAN single points without a core hole and with each, in VASP, from a semilocal warm-up, 4 runs (160 atoms): 699 to 2,331 s each on 16 vCPUs (AMD EPYC, Intel Xeon).", "HSE06 single point without a core hole, in VASP, from a semilocal warm-up, 4 runs (160 atoms): 2,047 to 2,634 s each on 16 vCPUs (AMD EPYC, Intel Xeon).", "HSE06 single point with a core hole, in VASP, from a semilocal warm-up, 6 runs (160 atoms): 1,756 to 2,971 s each on 16 vCPUs (AMD EPYC, Intel Xeon).", "PBEsol single points without a core hole and with each, in VASP, from a semilocal warm-up, 4 runs (160 atoms): 411 to 706 s each on 16 vCPUs (AMD EPYC, Intel Xeon).", "PBEsol single point without a core hole, in VASP, from a semilocal warm-up (160 atoms): 293 s on 16 vCPUs (Intel Xeon)."]}